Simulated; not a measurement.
{"formula": "CaMnTi2O6", "space_group": "P4_2mc", "property": "magnetic ordering temperature, exchange couplings and magnons", "method": {"name": "r²SCAN+U (U = 1.7 eV on Mn and 1.4 eV on Ti) fit to collinear orders' energies, with a classical Monte Carlo", "program": "The DFT code and UppASD 6.0.2", "known_error": "On oxides and fluorides with a U it was mostly too low, and came within a quarter of the measured ordering temperature for 7 of 9 in our first test but only 1 of 11 in a second, where it gave 0.1 to 2 times the measured one, and it was far too high for a ferromagnetic iodide."}, "notes": ["The couplings are from the energies of collinear orders, with the relaxed crystal held. 11 runs were made, in cells of up to 80 atoms. The k-meshes have 27 points.", "The magnons are from linear spin-wave theory without anisotropy.", "The Curie–Weiss temperature is much rougher than an ordering temperature, and can have the wrong sign where couplings compete.", "A coupling's neighbours are the number of such pairs that an atom of its first site has, on average.", "With the same couplings, quantum spins S would have mean-field and Curie–Weiss temperatures (S + 1)/S times as large as these classical ones.", "With a U the couplings and magnons may still be too strong. Classical spins order too low, which can hide that in the temperature.", "An element's sites are numbered as they come in the structure.", "The remaining notes are on the crystal's structure and ground state.", "The measured crystal that matches it was made under high pressure, and may be only metastable at normal pressure.", "In our tests on oxides of divalent Mn or Ni, the gap in r²SCAN with a U was mostly too narrow, by up to 1.8 eV.", "r²SCAN+U can choose the wrong magnetic order, or give one to a crystal that really has none."], "caution": "Some of these results are doubtful; see the notes after them.", "structure": {"cell": {"a": 7.526, "c": 7.628}, "sites": [["Ca", "2a", 0, 0, 0], ["Ca", "2b", 0.5, 0.5, 0.0525], ["Mn", "2c", 0, 0.5, 0.0225], ["Mn", "2c", 0, 0.5, 0.5809], ["Ti", "8f", 0.245, 0.2574, 0.285], ["O", "4d", 0.1943, 0, 0.7371], ["O", "4d", 0.2977, 0, 0.3314], ["O", "4e", 0.2093, 0.5, 0.2023], ["O", "4e", 0.3052, 0.5, 0.8063], ["O", "8f", 0.1975, 0.3026, 0.5208]], "relaxed_in": "r²SCAN+U (U = 1.7 eV on Mn and 1.4 eV on Ti)", "starting_structure": "a measured one from the Crystallography Open Database"}, "values": {"neel_temperature_K": 18, "mean_field_temperature_K": 28, "curie_weiss_temperature_K": -12, "model_keeps_the_order": true, "magnon_bandwidth_meV": 4.1, "fastest_magnon_speed_km_per_s": 1.2, "slowest_magnon_speed_km_per_s": 0.55, "mean_spins_with_what_they_induce_μB": {"Mn1": 5.0, "Mn2": 5.0}, "chief_couplings": [{"pair": "Mn1–Mn2", "distance_Å": 3.37, "neighbours": 1, "spins": "parallel", "J_meV": 2.5}, {"pair": "Mn1–Mn2", "distance_Å": 4.26, "neighbours": 1, "spins": "parallel", "J_meV": -0.46}, {"pair": "Mn1–Mn2", "distance_Å": 5.34, "neighbours": 4, "spins": "opposed", "J_meV": -1.2}, {"pair": "Mn2–Mn2", "distance_Å": 6.55, "neighbours": 8, "spins": "opposed", "J_meV": -0.09}]}, "ground_state": {"method": "r²SCAN+U", "program": "dft", "energy_above_hull_meV_per_atom": 14, "magnetic_order": "antiferromagnetic"}, "notes_on_the_results": {"notes": ["They are fitted to E = −Σ J e·e over pairs of unit vectors, so a positive J favours parallel spins. There are 5 couplings, out to 6.5 Å, which take in those of longer bonds. Of the couplings, 1 is too small to tell from none, and taken as none. The fit misses the energies by 0.07 meV per spin, where those energies span 6.9 meV per spin. So large a misfit could hide weak couplings that matter, so the results are rough.", "All of one atom's couplings add up to: Mn1 +6.85, Mn2 +7.56 meV. In such a sum each counts as positive where it favours this order. In the model, parallel spins lie 5.2 meV per spin above this order, with the structure held.", "In the model this order is stable against every small turn, so no spiral, canting or other order lies lower."]}, "run_times": {"this_property": ["r²SCAN+U single point, 9 runs (3×3×3 k-mesh, spin-polarised): from 19 s (40 atoms) to 1.7 min (80 atoms) on 16 vCPUs (AMD EPYC), summing to 7.8 min.", "r²SCAN+U single point, 2 runs (40 atoms, 3×3×3 k-mesh, spin-polarised): 53 to 54 s each on 4 vCPUs (AMD EPYC).", "UppASD, classical Heisenberg Monte Carlo temperature scan with the model's ground state and spin waves (4 spins and 20 couplings per cell, supercells of some thousands of spins): 15 s on 16 vCPUs (Intel Xeon).", "Together these used 2.3 vCPU-hours."]}}